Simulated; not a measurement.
{"series": "Guests making the same hops into vacancies of amorphous W₆₄B₂₀N₁₆, in which only the guest changes", "guest": "Al", "host": "amorphous W₆₄B₂₀N₁₆", "what": "One Al atom on a site of W, hopping into a vacancy of that site's element beside it. A real glass needn't diffuse by vacancies, which can close up, above all when it's warm.", "method": "Plane-wave PAW DFT in our DFT code, in neutral cells at the host's own lattice, with a Gaussian smearing of 0.1 eV and no vibrational terms. r²SCAN relaxed the atoms to about 0.025 eV/Å, and ran climbing-image elastic bands to 0.06, at the one k-point (¼, ¼, ¼) and without the program's default test that a top has only one unstable direction. Its energies are single points with a search for lower electronic states, on a shifted 2×2×2 mesh, with a smooth cutoff centred on 510 eV, and are extrapolated to no smearing. PBEsol and RPBE have the same structures, scaled to the host's volume in that functional, with no relaxation or search of their own, so a very low barrier can come out negative. They start from r²SCAN's state, or for a foreign guest from V to Ni afresh, with a moment on it.", "search": "The learned potential PET-MAD-S 1.6 tried 24 random vacancies, each with up to three of its nearest like atoms. 24 stayed open at both ends of a hop with a barrier, and each took its easiest such hop. r²SCAN ran 12 of them for the host's own atom, and these are among those that it confirmed. So they aren't a fair sample of all its sites, and probably favour that atom over a guest. A guest starts from that atom's band. The potential also relaxed three bowed paths for it, and r²SCAN ran the lowest that went another way, if that was about as low. Other neighbours' hops, and the vacancy's way back round the guest, weren't tried.", "definitions": "The substitution energy is that of exchanging a host atom for the guest, with both elements as reservoirs. It and the binding count from any lower state to which the host relaxed once its atom was put back (host_settled_by_eV). A vacancy's formation energy is against its own element too. The binding is positive where the guest makes the vacancy cheaper to form. The barrier is the path's top over its start. The activation over the host's own atom is the guest's barrier, less that atom's on the same hop and less the binding. An element's reference is its crystal, relaxed in each functional: face-centred cubic Al; body-centred cubic W. A rate is (kT/h) exp(−barrier/kT), with that prefactor assumed, for a guest that is already at the start. It ignores the hop back, and so is no rate of diffusion. Neighbours lie within 0.45 Å of the sum of the two covalent radii. Charges and volumes are Bader's, and are null where the program warned of unstable basins at or beside the guest, and for Be, whose charges proved erratic. Moments are Hirshfeld's, and in a host that is otherwise no magnet a small one on the cell alone may be an artefact. atoms_near lists those within 3.6 Å of the guest, by their x, y and z from it in Å. band is at the one k-point, and gives each image's distance of the guest from its start in Å, and its energy in eV. Of the other bands, an unfinished one was usually stopped as too high, so its top is no saddle, and one to no well ends under 0.05 eV below its top. band's_warnings are the program's own codes. estimated_change_at_a_relaxed_volume_eV comes from the pressures and the bulk modulus, and isn't included in any value.", "lab_check": "This sort of host hasn't been checked. In metallic glasses, changes between guests in the main method's mean activation over the host's own atom missed those in measured activation energies of diffusion by 105% of their size.", "known_errors": "Sites differ, and one guest's barriers in one host scatter by a median 60% of their mean. A missed path leaves a barrier too high. Twice as many bowed paths from another seed moved 48 barriers by a mean of 0.000 eV (0.0% of their mean size). Going from the one k-point to the mesh moved 1309 barriers of voids and vacancies by a mean of 0.05 eV (5% of their mean size), and a 3×3×3 mesh then moved 16 voids' barriers by a mean of 0.02 eV (1% of their mean size). VASP's r²SCAN, on the same structures, differed from 23 barriers by a mean of 0.005 eV (0.5% of their mean size). The test of a top's order left 13 voids' barriers unchanged, 12 of them in metallic glasses. Three more, in trial cells of nitrides, gave no comparison, as the repeat found a lower start. No larger cell was tried.", "the_host": {"cells": "3 periodic cells with no surface, chosen from four or five for a low energy and no strong Bragg peak, though so small a cell can be partly ordered or demixed. Learned potentials quenched them from the melt (NEP89, under 1 GPa, at about 10 and 200 K/ps; PET-MAD-S 1.6 at about 400 K/ps), with springs to keep hot anions from pairing. The learned PET-MAD-S 1.6 annealed each briefly and kept whichever of 630 or more local disturbances, swaps of unlike atoms among them, lowered it, and r²SCAN relaxed it to about zero stress. Such a glass can still settle further, and a deposited film can be more porous, less pure or crystalline.", "atoms_in_a_cell": {"B": 22, "N": 18, "W": 70}, "in_r²SCAN_without_spin": {"density_g_cm3": 16.06, "one_cell's_rough_bulk_modulus_GPa": 290, "states_at_the_Fermi_level_per_eV_and_atom": 0.43, "mean_Bader_charges_e": {"B": -0.95, "N": -1.54, "W": 0.7}}}, "over_the_hops": {"on_W_sites": {"substitution_energy_eV": {"count": 4, "mean": {"r²SCAN": 0.09, "PBEsol": 0.15, "RPBE": 0.14}, "r²SCAN's_range": [-0.19, 0.63], "r²SCAN's_standard_error": 0.19, "methods'_agreement_beyond_0.05_eV": {"on_each_member's_sign": {"agree": 4, "disagree": 0}, "on_each_pair's_order": {"agree": 5, "disagree": 0, "too_close_to_tell": 1}}}, "activation_over_the_host's_own_atom_eV": {"count": 2, "mean": {"r²SCAN": -0.91, "PBEsol": -0.74, "RPBE": -0.79}, "r²SCAN's_range": [-1.05, -0.77], "r²SCAN's_standard_error": 0.14, "methods'_agreement_beyond_0.05_eV": {"on_each_member's_sign": {"agree": 2, "disagree": 0}, "on_each_pair's_order": {"agree": 1, "disagree": 0}}}}}, "hops": [{"hop": 1, "cell": 2, "between_sites_of": "W", "doubts": ["Some of these results are doubtful; see the notes after them."], "substitution_energy_eV": {"r²SCAN": -0.19, "PBEsol": -0.1, "RPBE": -0.1}, "activation_over_the_host's_own_atom_eV": {"r²SCAN": -0.77, "PBEsol": -0.49, "RPBE": -0.61}, "barrier_of_the_host's_own_atom_eV": {"r²SCAN": 1.01, "PBEsol": 0.71, "RPBE": 0.78}, "vacancy's_formation_energy_with_no_guest_eV": {"r²SCAN": 1.49, "PBEsol": 1.82, "RPBE": 1.51}, "in_r²SCAN": {"with_no_vacancy": {"distance_from_the_site_Å": 0.1, "neighbours": {"B": {"count": 2, "shortest_Å": 2.2, "mean_Å": 2.23}, "N": {"count": 1, "shortest_Å": 1.93, "mean_Å": 1.93}, "W": {"count": 7, "shortest_Å": 2.62, "mean_Å": 2.82}}, "charge_e": 2.2, "volume_Å³": 4.8, "moment_μB": 0.0}, "at_the_start": {"neighbours": {"B": {"count": 2, "shortest_Å": 2.24, "mean_Å": 2.31}, "N": {"count": 2, "shortest_Å": 2.04, "mean_Å": 2.09}, "W": {"count": 8, "shortest_Å": 2.72, "mean_Å": 2.95}}, "charge_e": 2.19, "volume_Å³": 5.3, "moment_μB": 0.0, "atoms_near": "N -0.69 -0.74 -1.77; N 1.88 -0.87 -0.55; B -0.32 2.13 -0.62; B -1.84 0.09 1.49; W -0.64 2.16 1.51; W 1.20 -0.42 -2.44; W 1.67 -1.84 1.34; N 0.32 -2.81 0.07; W 0.05 -0.12 2.87; W -1.36 -2.33 1.21; W -0.96 1.34 -2.61; W -2.46 -1.47 -1.19; B 2.33 0.04 2.28; W -2.70 1.84 0.01; B 2.54 2.02 -1.19"}, "at_the_top": {"neighbours": {"B": {"count": 2, "shortest_Å": 2.23, "mean_Å": 2.27}, "N": {"count": 2, "shortest_Å": 2.08, "mean_Å": 2.16}, "W": {"count": 8, "shortest_Å": 2.72, "mean_Å": 2.94}}, "charge_e": 2.2, "volume_Å³": 5.2, "moment_μB": 0.0, "atoms_near": "N 1.85 -0.79 -0.51; B -0.17 2.14 -0.61; N -0.77 -0.72 -1.97; B -1.73 0.13 1.53; W -0.52 2.19 1.53; W 1.27 -0.38 -2.41; N 0.46 -2.81 0.13; W -1.24 -2.29 1.22; W 1.78 -1.80 1.38; W 0.15 -0.07 2.91; W -2.41 -1.55 -1.09; W -0.81 1.43 -2.62; W -2.58 1.85 0.03; B 2.43 0.07 2.34; B 2.64 2.04 -1.16"}, "moving_most_across_the_top": "N, 2.2 Å from the guest", "at_the_end": {"neighbours": {"B": {"count": 3, "shortest_Å": 2.31, "mean_Å": 2.35}, "N": {"count": 1, "shortest_Å": 1.94, "mean_Å": 1.94}, "W": {"count": 8, "shortest_Å": 2.66, "mean_Å": 2.84}}, "charge_e": 2.25, "volume_Å³": 4.8, "moment_μB": 0.0}, "jump_Å": 1.52, "neighbours_left_behind": 6, "other_atoms_that_moved_over_1_Å": [], "band": [[0.0, 0.0], [0.0, 0.08], [0.1, 0.13], [0.1, 0.05], [0.5, 0.06], [1.0, -0.29], [1.5, -0.66]], "moved_with_spin": false, "rise_in_the_cell's_pressure_from_start_to_top_GPa": -0.13, "estimated_change_at_a_relaxed_volume_eV": {"barrier": -0.01}}, "notes_on_the_results": {"doubts": ["The motion across the top is chiefly that of other atoms, so the barrier of the hopping atom's own step may differ."]}}, {"hop": 2, "cell": 2, "between_sites_of": "W", "no_barrier": "From both sites the guest relaxed to within 1 Å of one place, so it makes no hop between them.", "no_binding": "The guest's places with and without the vacancy are 2.4 Å apart, so the difference between two sites would count as binding.", "doubts": ["At the start, the guest lies over 1 Å from its place in the hop of the host's own atom."], "substitution_energy_eV": {"r²SCAN": 0.11, "PBEsol": 0.2, "RPBE": 0.14}, "barrier_of_the_host's_own_atom_eV": {"r²SCAN": 1.18, "PBEsol": 1.02, "RPBE": 1.04}, "vacancy's_formation_energy_with_no_guest_eV": {"r²SCAN": 1.67, "PBEsol": 1.92, "RPBE": 1.61}, "in_r²SCAN": {"with_no_vacancy": {"distance_from_the_site_Å": 0.0, "neighbours": {"B": {"count": 2, "shortest_Å": 2.36, "mean_Å": 2.42}, "N": {"count": 1, "shortest_Å": 2.06, "mean_Å": 2.06}, "W": {"count": 10, "shortest_Å": 2.64, "mean_Å": 2.86}}, "charge_e": 2.15, "volume_Å³": 4.7, "moment_μB": 0.0}, "at_the_start": {"neighbours": {"B": {"count": 1, "shortest_Å": 2.19, "mean_Å": 2.19}, "N": {"count": 1, "shortest_Å": 2.36, "mean_Å": 2.36}, "W": {"count": 9, "shortest_Å": 2.71, "mean_Å": 2.96}}, "charge_e": 1.75, "volume_Å³": 7.9, "moment_μB": 0.0, "atoms_near": "B -0.60 1.69 1.26; N 1.85 0.09 1.47; W -2.50 -1.05 -0.10; W 2.37 -1.33 0.22; B -1.09 -1.89 -1.67; W 1.86 1.17 -1.75; W -2.42 1.62 0.03; W 0.24 2.90 -0.26; N 0.53 0.32 -3.01; W -1.74 0.40 2.52; W 1.29 -1.62 -2.31; W 0.31 -3.10 -0.44; W 1.07 1.57 2.58; N -0.06 -3.25 1.55"}}}, {"hop": 3, "cell": 3, "between_sites_of": "W", "substitution_energy_eV": {"r²SCAN": -0.18, "PBEsol": -0.1, "RPBE": -0.13}, "activation_over_the_host's_own_atom_eV": {"r²SCAN": -1.05, "PBEsol": -1.0, "RPBE": -0.97}, "barrier_of_the_host's_own_atom_eV": {"r²SCAN": 0.77, "PBEsol": 0.74, "RPBE": 0.65}, "vacancy's_formation_energy_with_no_guest_eV": {"r²SCAN": 1.85, "PBEsol": 2.05, "RPBE": 1.83}, "in_r²SCAN": {"with_no_vacancy": {"distance_from_the_site_Å": 0.1, "neighbours": {"N": {"count": 2, "shortest_Å": 2.07, "mean_Å": 2.1}, "W": {"count": 10, "shortest_Å": 2.67, "mean_Å": 2.91}}, "charge_e": 1.93, "volume_Å³": 6.2, "moment_μB": 0.0}, "at_the_start": {"neighbours": {"N": {"count": 1, "shortest_Å": 2.08, "mean_Å": 2.08}, "W": {"count": 8, "shortest_Å": 2.65, "mean_Å": 2.85}}, "charge_e": 1.71, "volume_Å³": 8.0, "moment_μB": 0.0, "atoms_near": "N -0.57 1.67 -1.10; W -0.19 -2.62 -0.33; W 0.67 2.54 0.59; N 1.70 0.72 -2.04; W -0.16 -1.64 2.22; W -0.41 0.98 2.59; W 2.19 -1.78 0.42; W -2.04 2.09 0.26; W 2.84 0.83 -0.23; W -2.05 0.60 -2.27; B 1.44 -2.20 -1.81; W 0.74 -0.68 -3.26; W -2.60 -1.91 -1.25; N 3.09 -0.24 1.59"}, "at_the_top": {"neighbours": {"N": {"count": 1, "shortest_Å": 2.11, "mean_Å": 2.11}, "W": {"count": 7, "shortest_Å": 2.6, "mean_Å": 2.79}}, "charge_e": 1.67, "volume_Å³": 8.3, "moment_μB": 0.0, "atoms_near": "N 0.10 1.75 -1.18; W 0.50 -2.52 -0.41; W -1.41 2.29 0.16; W 0.54 -1.54 2.16; W 0.25 1.08 2.50; W -1.37 0.74 -2.42; W 1.30 2.59 0.46; W -1.91 -1.82 -1.35; N 2.39 0.82 -2.12; W 2.87 -1.68 0.33; W -3.40 0.49 -0.40; B 2.13 -2.10 -1.90"}, "moving_most_across_the_top": "the guest", "at_the_end": {"neighbours": {"W": {"count": 10, "shortest_Å": 2.62, "mean_Å": 2.81}}, "charge_e": 1.82, "volume_Å³": 6.8, "moment_μB": 0.0}, "jump_Å": 1.98, "neighbours_left_behind": 4, "other_atoms_that_moved_over_1_Å": [], "band": [[0.0, 0.0], [0.4, 0.06], [0.7, 0.09], [0.8, 0.08], [1.2, -0.01], [1.5, -0.23], [1.8, -0.4], [2.0, -0.46]], "moved_with_spin": false, "rise_in_the_cell's_pressure_from_start_to_top_GPa": -0.03, "estimated_change_at_a_relaxed_volume_eV": {"barrier": 0.0}}}, {"hop": 4, "cell": 3, "between_sites_of": "W", "no_binding": "The guest's places with and without the vacancy are 1.1 Å apart, so the difference between two sites might count as binding.", "substitution_energy_eV": {"r²SCAN": 0.63, "PBEsol": 0.61, "RPBE": 0.64}, "barrier_of_the_host's_own_atom_eV": {"r²SCAN": 0.58, "PBEsol": 0.49, "RPBE": 0.55}, "vacancy's_formation_energy_with_no_guest_eV": {"r²SCAN": 2.36, "PBEsol": 2.52, "RPBE": 2.25}, "in_r²SCAN": {"with_no_vacancy": {"distance_from_the_site_Å": 0.1, "neighbours": {"B": {"count": 4, "shortest_Å": 2.13, "mean_Å": 2.21}, "W": {"count": 8, "shortest_Å": 2.61, "mean_Å": 2.86}}, "charge_e": 2.19, "volume_Å³": 4.4, "moment_μB": 0.0}, "at_the_start": {"neighbours": {"B": {"count": 3, "shortest_Å": 2.12, "mean_Å": 2.27}, "W": {"count": 6, "shortest_Å": 2.63, "mean_Å": 2.86}}, "charge_e": 2.04, "volume_Å³": 5.9, "moment_μB": 0.0, "atoms_near": "B -1.62 -1.23 -0.60; B 0.32 -0.28 2.28; B 0.83 2.20 -0.19; B 2.00 -0.87 1.36; W 2.45 0.37 -0.89; W -1.16 2.27 0.90; W 0.58 -1.79 -2.04; W 1.91 1.48 1.55; W -1.41 -1.92 1.79; W -2.99 0.77 -0.72; N -2.72 1.02 1.27; B 0.24 -3.13 0.71; W -0.64 3.09 -1.52"}, "at_the_top": {"neighbours": {"B": {"count": 2, "shortest_Å": 2.15, "mean_Å": 2.19}, "W": {"count": 7, "shortest_Å": 2.64, "mean_Å": 2.87}}, "charge_e": 1.95, "volume_Å³": 6.4, "moment_μB": 0.0, "atoms_near": "B -1.57 -1.44 -0.28; B 0.92 2.03 0.19; B 0.40 -0.37 2.57; W 2.59 0.10 -0.48; W -1.06 2.03 1.36; W 0.66 -2.04 -1.70; B 2.06 -1.05 1.70; W -1.23 -1.87 1.88; W -2.92 0.55 -0.30; W 1.98 1.31 1.92; W -0.60 2.87 -1.11; N -2.67 0.85 1.70; B 0.27 -3.35 1.07"}, "moving_most_across_the_top": "the guest", "at_the_end": {"neighbours": {"B": {"count": 2, "shortest_Å": 2.28, "mean_Å": 2.29}, "W": {"count": 9, "shortest_Å": 2.64, "mean_Å": 2.84}}, "charge_e": 1.88, "volume_Å³": 6.1, "moment_μB": 0.0}, "jump_Å": 1.65, "neighbours_left_behind": 3, "other_atoms_that_moved_over_1_Å": [], "band": [[0.0, 0.0], [0.2, 0.06], [0.4, 0.11], [0.9, -0.11], [1.2, -0.49], [1.6, -0.79], [1.7, -0.83], [1.7, -0.83], [1.6, -0.84]], "moved_with_spin": false, "rise_in_the_cell's_pressure_from_start_to_top_GPa": -0.06, "estimated_change_at_a_relaxed_volume_eV": {"barrier": 0.0}}}], "run_times": ["r²SCAN relaxations and elastic bands in our DFT code, for a hop into a vacancy, 4 runs (109 atoms): 33 to 39 s each on one H200.", "searches for lower electronic states, and single points in r²SCAN, PBEsol and RPBE, in our DFT code, 11 runs (109 to 110 atoms): 34 to 102 s each on one H200.", "a search for paths on the learned potential PET-MAD-S 1.6, 4 runs (109 atoms): 366 to 803 s each on 4 vCPUs (AMD EPYC, Intel Xeon).", "r²SCAN relaxations and elastic bands in our DFT code, for a hop into a vacancy, 4 runs (109 atoms): 214 to 562 s each on 16 vCPUs (AMD EPYC).", "r²SCAN relaxations in our DFT code, of a guest on the host's site, 4 runs (110 atoms): 121 to 262 s each on 8 vCPUs (AMD EPYC).", "searches for lower electronic states, and single points in r²SCAN, PBEsol and RPBE, in our DFT code, 4 runs (110 atoms): 744 to 994 s each on 16 vCPUs (AMD EPYC).", "r²SCAN relaxation of an element's crystal in our DFT code, 2 runs (1 atoms): 6 to 9 s each on 8 vCPUs (AMD EPYC).", "PBEsol relaxation of an element's crystal in our DFT code, 2 runs (1 atoms): 5 to 7 s each on 8 vCPUs (AMD EPYC).", "RPBE relaxation of an element's crystal in our DFT code, 2 runs (1 atoms): 6 to 8 s each on 8 vCPUs (AMD EPYC)."]}